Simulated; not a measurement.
{"formula": "Ga2BiSb", "space_group": "I-42d", "property": "plasma frequency and Fermi velocity", "method": {"name": "r²SCAN+rVV10", "program": "The DFT code and BoltzTraP2 26.3.1", "known_error": "In our tests on 28 metals, its plasma frequencies missed the measured ones by 13% in the median and were mostly too high, most of all in the magnets Fe and FeSn, at 1.7 and 2.6 times the measured."}, "caution": "Some of these results are doubtful; see the notes after them.", "values": {"plasma_frequency_eV": null, "rms_fermi_velocity_1e5_m_per_s": null, "resistivity_times_mean_free_path_1e-16_ohm_m2": null}, "structure": {"cell": {"a": 6.214, "c": 12.401}, "sites": [["Ga", "8d", 0.2604, 0.25, 0.125], ["Bi", "4a", 0, 0, 0], ["Sb", "4b", 0, 0, 0.5]], "relaxed_in": "r²SCAN+rVV10", "starting_structure": "a calculated one from the Alexandria database"}, "ground_state": {"method": "r²SCAN+rVV10", "program": "dft", "energy_above_hull_meV_per_atom": 6, "magnetic_order": "none"}, "notes_on_the_results": {"notes": ["BoltzTraP2 interpolated the bands from 3848 irreducible k-points. The sums over the Fermi surface are at 300 K, without spin–orbit coupling. The plasma frequency is Drude's, unscreened. All electrons are taken to have one mean free path λ, which isn't calculated. Correlations that make electrons heavier are left out. The figures below failed a check, so they are only a guide, and aren't given as values.", "The plasma frequency is 0.17 eV in the ab plane and 0.18 along c, with a root mean square of 0.17. The root-mean-square velocity is 4.78 × 10⁵ m/s. On their own k-mesh, these sums have 0.002 states per eV and atom at the Fermi level.", "The resistivity times λ is 9800 × 10⁻¹⁶ Ω m² in the ab plane and 9300 along c, with a harmonic mean of 9700. A product of over 999 isn't given as a value, since it is only rough, and the k-mesh's noise can make it far too low.", "With under 0.02 states per eV and atom at the Fermi level the sums are unsure, since the k-meshes may miss or misjudge such small pockets of carriers. The valence and conduction bands overlap by next to nothing, if at all, so the number of carriers depends strongly on the temperature.", "A plasma frequency under 0.2 eV may be mostly the k-mesh's noise.", "The remaining notes are on the crystal's structure and ground state.", "The ground state's bands, in r²SCAN+rVV10, touch or overlap only slightly, and that functional can close a real gap."]}, "run_times": {"this_property": ["r²SCAN+rVV10 single point with band energies (8 atoms, 200 k-points, bands at 46 k-points): 23 s on 4 vCPUs (AMD EPYC).", "r²SCAN+rVV10 single point with band energies, 9 runs (8 atoms, 200 k-points): from 12 s (bands at 89 k-points) to 1.8 min (bands at 1,924 k-points) on 16 vCPUs (AMD EPYC), summing to 6.5 min.", "BoltzTraP2, band interpolation and Boltzmann transport, 4 runs (8 atoms, 4 bands): from 4 s (46 irreducible k-points) to 12 s (1,352 irreducible k-points) on 4 vCPUs, summing to 25 s.", "BoltzTraP2, band interpolation and Boltzmann transport (8 atoms, 4 bands, 3,848 irreducible k-points): 81 s on 32 vCPUs (AMD EPYC).", "Together these used 2.5 vCPU-hours."]}}